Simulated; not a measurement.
{"formula": "LaCu0.25Pt0.75Ge2", "space_group": "Cmcm", "property": "random alloy", "of": {"alloy": "LaCu1-xPtxGe2", "x": 0.75}, "method": {"name": "r²SCAN on a special quasirandom cell of 64 atoms, at 0 K and without the entropy of mixing", "program": "The DFT code, and icet 4.0 for the arrangement", "known_error": "We have no test on such alloys, and in our tests on eight alloys of two metals, the mixing energy missed the measured or fitted one by 17 meV per atom on average, and by 48 in Cu–Au."}, "notes": ["Neither end member was found to have moments, and the cell was calculated without spin.", "The cell holds only 4 Cu atoms, so it is a rough stand-in for a random alloy.", "The distances are means over each shared site's 5 nearest atoms.", "The formation energy is relative to double hcp La, fcc Cu, fcc Pt and diamond Ge."], "values": {"mixing_energy_meV_per_atom": 3.8, "interaction_parameter_eV_per_shared_site": 0.081, "formation_energy_eV_per_atom": -0.924, "density_g_per_cm3": 8.85, "volume_Å3_per_atom": 20.94, "volume_above_vegards_law_percent": 0.1, "mean_nearest_neighbour_distances_Å": {"Cu–Ge": 2.48, "Pt–Ge": 2.52}}, "structure": {"cell": {"a": 4.417, "b": 17.252, "c": 4.397}, "sites": [["La", "4c", 0, 0.1079, 0.25], [{"Cu": 0.25, "Pt": 0.75}, "4c", 0, 0.321, 0.25], ["Ge", "4c", 0, 0.463, 0.25], ["Ge", "4c", 0, 0.7502, 0.25]], "relaxed_in": "r²SCAN", "starting_structure": "one between the relaxed LaCuGe2 and LaPtGe2, both begun in the structure of LaCuGe2, which is a calculated one from the Materials Project"}, "ground_state": {"method": "r²SCAN", "program": "dft", "energy_above_hull_meV_per_atom": 4}, "notes_on_the_results": {"notes": ["The mixing energy takes the end members on the cell's own k-points, and would be 3.0 meV per atom with them on their usual meshes. In our tests on small cells of metals, the k-points left errors of up to 4 meV per atom in the mixing energy.", "The structure is the supercell's average, in LaCuGe2's symmetry, and the atoms lie up to 0.09 Å from its sites. A learned potential took the relaxation's first steps, and DFT finished it."]}, "run_times": {"this_property": ["r²SCAN single point, 5 runs (8 atoms): from 13 s (64 k-points, spin-polarised) to 39 s (512 k-points) on 4 vCPUs (AMD EPYC), summing to 1.8 min.", "r²SCAN relaxation, 2 runs (8 atoms, 5 steps): 10 s (280 k-points) and 15 s (512 k-points) on 16 vCPUs (AMD EPYC).", "r²SCAN single point with band energies, 2 runs (8 atoms, 270 k-points): 10 s (bands at 238 k-points) and 23 s (bands at 738 k-points) on 16 vCPUs (AMD EPYC).", "r²SCAN single point with band energies, 2 runs (8 atoms, 270 k-points): 16 s (bands at 37 k-points) and 20 s (bands at 58 k-points) on 4 vCPUs (AMD EPYC).", "The learned potential PET-MAD, first guess at the structure, which DFT may not use (8 atoms): 11 s on 4 vCPUs (AMD EPYC).", "r²SCAN single point, 11 runs (8 atoms): from 10 s (216 k-points, light settings) to 37 s (640 k-points) on 4 vCPUs (AMD EPYC), summing to 3.4 min.", "r²SCAN single point, 5 runs: from 15 s (16 atoms, 108 k-points, spin-polarised, light settings) to 4.5 min (64 atoms, 80 k-points) on 16 vCPUs (AMD EPYC), summing to 5.6 min.", "r²SCAN relaxation, 2 runs: 13 s (8 atoms, 280 k-points, 6 steps) and 4.3 min (64 atoms, 36 k-points, 5 steps) on 16 vCPUs (AMD EPYC).", "r²SCAN single point with band energies (8 atoms, 280 k-points, bands at 238 k-points): 8 s on 16 vCPUs (AMD EPYC).", "The learned potential PET-MAD, relaxations of the shaken end members, with the choice of their supercell (64 atoms): 34 s on 4 vCPUs (AMD EPYC).", "icet and the learned potential PET-MAD, search for a special quasirandom structure, and its relaxation to start DFT from (64 atoms): 37 s on 4 vCPUs (AMD EPYC).", "Together these used 3.5 vCPU-hours.", "Its runs, timed or not, include those on its pure end members."]}}